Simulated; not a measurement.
{"formula": "DyAgPb", "space_group": "P6_3mc", "property": "Bader charges", "method": {"name": "r²SCAN, with Bader's analysis of the density", "program": "our DFT code", "known_error": "In our tests on ten compounds of lanthanides with 4f in the core, our DFT code's charge on the lanthanide was 0.03 to 0.08 e higher than VASP's, and no other element's differed by more."}, "notes": ["A Bader charge is not an oxidation state: in a salt it's usually smaller, and in an alloy it also counts how the atoms share the space.", "Our own script averages the atoms' charges, and gives any maximum of the density on a bond between two like atoms of a non-metal or metalloid to those atoms.", "Electrons between the atoms, as in an electride, count as an atom's unless the density has a maximum there.", "The values leave out spin–orbit coupling.", "The remaining notes are on the crystal's structure and ground state.", "Dy is calculated as trivalent, with its 4f electrons held in the core, so their moment and levels are left out. Its PAW file is pslibrary's, regenerated with an added f projector that was set by agreement with VASP.", "The ground state's values with spin–orbit coupling are our DFT code's without it, plus the changes that VASP finds in r²SCAN, since our DFT code can't add it with our PAW files that hold 4f electrons in the core."], "caution": "The crystal's structure or ground state is in some doubt; see the notes after the results.", "values": {"mean_charges_e": {"Dy": 1.55, "Ag": -0.68, "Pb": -0.87}, "mean_basin_volumes_Å3": {"Dy": 18.8, "Ag": 23.7, "Pb": 31.2}}, "structure": {"cell": {"a": 4.764, "c": 7.505}, "sites": [["Dy", "2a", 0, 0, 0], ["Ag", "2b", "1/3", "2/3", 0.1803], ["Pb", "2b", "1/3", "2/3", 0.7806]], "relaxed_in": "r²SCAN", "starting_structure": "a calculated one from the Materials Project"}, "ground_state": {"method": "r²SCAN", "program": "our DFT code", "energy_above_hull_meV_per_atom": 0, "magnetic_order_without_4f_moments": "none"}, "notes_on_the_results": {"notes": ["The remaining notes are on the crystal's structure and ground state.", "Learned potentials relaxed some other structures of this formula and put them higher, and DFT didn't calculate them, so one may still be lower."]}, "run_times": {"this_property": ["Our DFT code, r²SCAN single point with Bader charges (6 atoms, 847 k-points): 19 s on 4 vCPUs (AMD EPYC)."]}}